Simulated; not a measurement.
{"material": "amorphous Ta₆₅Zr₂₉La₆ oxide", "family": "amorphous high-κ oxides", "design": {"base": "Ta", "second": "Zr", "second_percent": 29, "third": "La", "third_percent": 6, "fourth": null, "fourth_percent": 0, "nitrogen": 0}, "nominal_atomic_percent": {"La": 1.82, "O": 69.65, "Ta": 19.73, "Zr": 8.8}, "method": "One cell of this glass, which learned potentials quenched from the melt and DFT then relaxed. One cell's values scatter about the glass's. Springs kept the hot anions from pairing. So fast a quench leaves more disorder than a real glass has, and the composition may really crystallise or unmix. VASP then calculated the cells in r²SCAN+rVV10 at one k-point, without spin. A cell counts as relaxed if no force is over 0.15 eV/Å. A learned potential proposes how the ions follow a strain or a field, and directions in which it slides are pinned. That can leave one cell's modulus a fifth too high. The moduli are Voigt's averages, an upper bound. Neighbours are counted within 1.32 times the cation's usual distance to its three nearest anions, and their means are over the cations. The mean bond length averages each kind of bond's median. The formation energy is from the elements' crystals and molecules, whose runs had their own cutoff and k-meshes, with no correction. The electrons' responses are plain r²SCAN's. The spectrum is of independent electrons on a finer mesh, with the empty bands raised by HSE06's shift. Tauc's line is fitted where α is 30,000 to 200,000 per cm, and no gap is given where it ends well below the cells' lowest transitions. The index is at 633 nm, from ε∞ in a finite field, with that spectrum's dispersion.", "check_against_measurements": {"summary": "Against measurements on dense films and bulk glasses of oxides and oxynitrides, this method's mean error, and its root-mean-square error in a change, were: density 1% low and 5% (45 cases); Young's modulus 18% low and 21% (29 cases); index 1% high and 3% (34 cases); dielectric constant κ 3% low and 37% (76 cases); Tauc gap 13% low and 23% (31 cases, and 1 with no value). Over amorphous materials of all sorts, they were 1% high and 2% for 50 bond lengths, and 1% high and 13% for 53 coordination numbers. No formation energy or thermal conductivity was compared.", "properties": {"density": {"bar": "met", "least_change_taken_as_resolved": "12%"}, "Young's modulus": {"bar": "missed, with an error in a change of 21% (23% among films), against a bar of 11% and 64% for predicting no change", "least_change_taken_as_resolved": "26%"}, "refractive index": {"bar": "missed, with an error in a change of 4.1% among films, against a bar of 3.5% and 19% for predicting no change", "least_change_taken_as_resolved": "7%"}, "dielectric constant κ": {"bar": "missed, with an error in a change of 37% (45% among films), against a bar of 15% and 90% for predicting no change", "least_change_taken_as_resolved": "57%"}, "Tauc gap": {"bar": "missed, with an error in a change of 23%, against a bar of 9% and 39% for predicting no change", "least_change_taken_as_resolved": "26%"}, "mean bond length": {"bar": "missed, with an error in a change of 2.7% among films, against a bar of 2% and 22% for predicting no change", "least_change_taken_as_resolved": "4%"}, "mean coordination number": {"bar": "missed, with an error in a change of 13% (15% among films), against a bar of 10% and 69% for predicting no change", "least_change_taken_as_resolved": "17%"}}}, "atoms_in_the_cell": {"La": 2, "O": 71, "Ta": 20, "Zr": 9}, "density_g_per_cm3": 6.73, "youngs_modulus_gpa": 94.245, "mean_coordination": 6.097, "mean_bond_length_angstrom": 2.064, "formation_energy_ev_per_atom": -3.242, "static_dielectric_constant": 16.344, "refractive_index": 2.064, "tauc_gap_ev": 4.957, "bulk_modulus_gpa": 84.419, "shear_modulus_gpa": 35.864, "electronic_dielectric_constant": 4.104, "hse06_gap_between_levels_at_gamma_ev": 4.956, "failures": [], "structure_from_the_learned_potential": {"cubic_cell_side_angstrom": 11.371, "positions_angstrom": {"La": [[0.764, 9.066, 9.883], [11.27, 11.164, 3.615]], "O": [[1.802, 1.231, 3.201], [10.403, 2.558, 3.562], [8.379, 0.239, 7.286], [8.919, 7.338, 2.046], [5.306, 6.529, 5.578], [8.347, 3.069, 9.168], [1.139, 9.134, 3.042], [3.556, 1.976, 9.572], [8.28, 1.523, 0.33], [8.267, 7.213, 5.462], [7.305, 4.834, 7.108], [7.002, 9.434, 4.206], [4.016, 8.825, 6.11], [9.185, 2.824, 6.031], [10.571, 10.925, 10.274], [6.027, 9.2, 9.532], [5.602, 5.147, 1.099], [2.539, 1.806, 7.133], [1.163, 6.082, 9.807], [5.975, 3.841, 4.782], [6.171, 1.356, 8.554], [2.015, 10.839, 10.648], [5.174, 11.071, 0.111], [0.27, 1.409, 5.523], [9.242, 11.227, 4.657], [4.222, 8.863, 3.673], [8.057, 4.238, 2.075], [9.902, 6.055, 7.066], [9.072, 9.097, 7.334], [6.342, 9.684, 7.122], [6.78, 6.694, 3.105], [1.594, 8.364, 0.7], [2.784, 4.085, 1.939], [8.622, 8.798, 9.77], [4.855, 3.131, 7.041], [3.502, 7.816, 9.171], [3.888, 1.95, 4.471], [0.376, 6.02, 1.786], [3.236, 5.38, 4.673], [2.205, 9.72, 7.892], [10.158, 0.627, 1.632], [10.032, 9.438, 1.063], [6.471, 0.872, 5.442], [10.387, 4.874, 9.286], [4.403, 8.543, 0.794], [3.111, 10.711, 1.857], [10.034, 8.345, 4.002], [10.656, 7.47, 11.199], [3.275, 1.772, 0.772], [2.272, 10.931, 5.106], [5.102, 0.142, 3.421], [4.732, 5.585, 8.044], [4.422, 11.335, 6.637], [11.209, 3.979, 7.033], [5.131, 2.456, 2.276], [5.894, 2.786, 10.921], [1.959, 7.61, 5.428], [2.838, 6.987, 2.864], [8.727, 5.935, 11.37], [0.303, 7.64, 7.699], [6.851, 7.509, 0.299], [1.633, 3.372, 4.736], [2.125, 5.384, 7.565], [7.682, 9.819, 0.706], [0.005, 9.63, 5.883], [10.478, 3.645, 0.751], [7.782, 1.957, 3.599], [11.276, 5.096, 4.352], [4.201, 11.072, 9.057], [7.916, 11.315, 9.881], [3.538, 4.885, 10.522]], "Ta": [[7.272, 5.797, 1.496], [0.311, 5.75, 8.043], [9.3, 11.106, 0.168], [2.879, 8.791, 2.007], [8.371, 1.087, 5.602], [2.173, 1.577, 5.354], [7.227, 1.887, 10.036], [5.6, 4.836, 6.462], [3.518, 0.439, 10.724], [3.197, 5.963, 9.061], [1.807, 9.4, 6.117], [8.785, 8.023, 0.083], [4.373, 1.477, 7.853], [7.8, 10.041, 8.301], [11.102, 3.414, 5.118], [5.943, 2.179, 3.957], [8.06, 7.947, 3.827], [3.717, 7.204, 4.724], [3.538, 1.055, 2.573], [5.929, 9.315, 0.021]], "Zr": [[11.176, 7.928, 2.047], [4.411, 9.385, 8.072], [9.139, 4.186, 7.679], [5.323, 10.251, 5.021], [10.103, 7.927, 6.171], [4.288, 3.729, 0.606], [9.271, 2.591, 1.918], [1.818, 5.092, 3.257], [10.799, 5.362, 11.269]]}}, "structure_relaxed_by_dft": {"cubic_cell_side_angstrom": 11.304, "positions_angstrom": {"La": [[0.638, 9.103, 9.908], [11.216, 11.04, 3.716]], "O": [[1.861, 1.101, 3.297], [10.385, 2.445, 3.605], [8.299, 0.225, 7.28], [8.879, 7.3, 1.948], [5.429, 6.716, 5.509], [8.288, 3.059, 9.143], [1.166, 9.019, 3.03], [3.5, 2.049, 9.536], [8.228, 1.51, 0.336], [8.242, 6.991, 5.2], [7.268, 4.869, 7.053], [6.917, 9.399, 4.263], [3.87, 8.793, 6.177], [9.177, 2.77, 6.055], [10.498, 11.054, 10.194], [5.987, 9.098, 9.421], [5.604, 5.087, 0.994], [2.452, 2.121, 7.139], [1.186, 6.012, 9.731], [5.994, 3.925, 4.704], [6.096, 1.401, 8.441], [2.042, 10.755, 10.592], [5.181, 10.967, 0.011], [0.387, 1.347, 5.593], [9.142, 11.106, 4.681], [4.171, 8.883, 3.714], [8.036, 4.212, 2.116], [9.817, 6.044, 7.076], [8.68, 8.889, 7.173], [6.072, 9.864, 7.07], [6.668, 6.782, 2.906], [1.631, 8.277, 0.69], [2.819, 4.003, 2.001], [8.686, 8.845, 9.677], [4.837, 3.293, 7.015], [3.437, 7.79, 9.318], [3.901, 2.052, 4.361], [0.42, 5.936, 1.802], [3.421, 5.331, 4.783], [2.125, 9.641, 7.967], [10.009, 0.522, 1.717], [10.102, 9.325, 0.849], [6.385, 0.927, 5.455], [10.352, 4.824, 9.229], [4.487, 8.455, 0.875], [3.145, 10.622, 1.817], [9.939, 8.383, 3.884], [10.657, 7.299, 11.086], [3.237, 1.737, 0.743], [2.083, 10.678, 5.181], [5.088, 0.16, 3.396], [4.72, 5.772, 7.924], [4.054, 0.374, 6.306], [11.168, 3.987, 7.011], [5.177, 2.429, 2.201], [5.804, 2.69, 10.856], [1.897, 7.487, 5.359], [2.931, 6.9, 2.903], [8.735, 5.799, 11.268], [0.329, 7.652, 7.563], [6.869, 7.387, 0.082], [1.729, 3.254, 4.728], [2.134, 5.422, 7.476], [7.676, 9.661, 0.79], [11.131, 9.555, 5.904], [10.461, 3.513, 0.782], [7.762, 1.93, 3.64], [0.014, 4.999, 4.368], [4.139, 11.088, 8.85], [7.761, 11.199, 9.868], [3.533, 4.799, 10.407]], "Ta": [[7.267, 5.735, 1.413], [0.318, 5.723, 7.975], [9.217, 11.027, 0.16], [2.894, 8.72, 2.019], [8.296, 1.098, 5.557], [2.345, 1.383, 5.434], [7.154, 1.849, 9.958], [5.584, 4.968, 6.344], [3.537, 0.443, 10.612], [3.188, 5.946, 9.014], [1.613, 9.168, 6.233], [8.803, 7.892, 11.284], [4.27, 1.666, 7.792], [7.624, 10.011, 8.217], [11.158, 3.281, 5.144], [5.895, 2.235, 3.94], [7.977, 7.958, 3.693], [3.732, 7.214, 4.744], [3.553, 1.059, 2.539], [5.956, 9.201, 0.013]], "Zr": [[11.145, 7.835, 2.002], [4.261, 9.256, 8.136], [9.069, 4.153, 7.646], [5.241, 10.239, 5.035], [9.919, 7.846, 6.087], [4.257, 3.682, 0.593], [9.224, 2.518, 1.97], [1.915, 4.999, 3.396], [10.829, 5.211, 11.212]]}}, "run_times": ["melt and quench on the learned potential PET-MAD-S 1.6 (with VASP's single points, to correct its pressure), 6 runs (102 to 103 atoms): 4,462 to 7,096 s each on 4 vCPUs (AMD EPYC, Intel Xeon).", "r²SCAN+rVV10 relaxation in VASP, 6 runs (102 to 103 atoms): 662 to 1,986 s each on 16 vCPUs (AMD EPYC, Intel Xeon).", "r²SCAN response to a field in VASP, 4 runs (102 atoms): 2,034 to 2,874 s each on 16 vCPUs (AMD EPYC, Intel Xeon).", "r²SCAN+rVV10 force constants in VASP, 4 runs (102 atoms): 489 to 1,065 s each on 16 vCPUs (AMD EPYC, Intel Xeon).", "r²SCAN+rVV10 elastic constants in VASP, 6 runs (102 to 103 atoms): 600 to 1,376 s each on 16 vCPUs (AMD EPYC).", "HSE06 levels in VASP, 4 runs (102 atoms): 270 to 503 s each on 16 vCPUs (AMD EPYC, Intel Xeon).", "r²SCAN optical spectrum in VASP, 4 runs (102 atoms): 580 to 1,138 s each on 16 vCPUs (AMD EPYC, Intel Xeon).", "r²SCAN response to a field in VASP (again, by damped steps, as the Born charges had missed their sum rule) (102 atoms): 2,576 s on 16 vCPUs (AMD EPYC)."]}